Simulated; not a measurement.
{"step": "Rh(MeCp)(chd)* → Rh(MeCp)* + chd*", "covered_by": "(MeCp)*, 3 in the cell, or 1.7 a nm²", "abbreviations": {"MeCp": "methylcyclopentadienyl, C6H7", "chd": "1,3-cyclohexadiene, C6H8"}, "face": "Rh(211)", "about": "Part of a network of reactions for the thermal atomic layer deposition of Rh on itself. The slab was cut from the crystal at rev-vdW-DF2's lattice (a = 3.811 Å), and is 8.4 Å thick, with its lowest 50% of atoms held. It has (111) terraces three atoms wide, between (100) steps. In rev-vdW-DF2's tests of this slab with Cl, CO and an adatom, a finer k-mesh than the energies' moved an energy of adsorption by up to 0.02 eV (1.3%), a wider cell (where the site was the same) by 0.006 eV (0.4%), and more held layers by 0.03 eV (1.7%), where the percentages are of those energies' mean size. The clean slab has no moment in rev-vdW-DF2, but r²SCAN+rVV10 has a magnetic state that is 2 meV an atom lower, which isn't used.", "method": "Plane-wave PAW DFT in our DFT code. rev-vdW-DF2 made the structures and vibrations, from starts that learned potentials proposed, and r²SCAN+rVV10, optB88-vdW and RPBE are single points on those structures. optB88-vdW is close kin to rev-vdW-DF2, so their agreement shows little. RPBE has no dispersion, so it binds large fragments too weakly, to the slab and to each other. A star marks what is adsorbed. Energies are electronic, with no zero-point energy unless they say so. PET-MAD ran with D3 dispersion. The slab is Rh120, with its lowest 60 atoms held, in a cell of 1.78 nm² by 27.5 Å, with a dipole correction. Its k-mesh is 2×2 shifted for structures and 2×2 shifted for energies, which are extrapolated from a Gaussian smearing of 0.2 eV. Each energy had a search for lower electronic states. rev-vdW-DF2's also tested for a magnet, and the other methods have spin only where it found one. In a bond or a structure the slab's atoms are marked (s) and the layer's (l), and z is from the slab's highest atom under the layer alone. Atoms count as bonded within 1.22 times the sum of their covalent radii plus 0.1 Å, and hollows of different stacking aren't told apart. Wavenumbers are with the slab held still, so by the reduced mass the stretch of a bond to one of its atoms is too low, by up to about half where that atom is much the lighter. The layer is held still too, so the stretch of a heavy atom's bond to one of its light atoms can be several times too low. The layer's copies are spectators, and whatever the equation names is added to them. Every structure has that same count, which stay whole on the slab but are arranged anew, and its energy is taken against the layer alone, as its own search arranged it, which needn't be the lowest way. What is added can squeeze the spectators into the rest of a small cell, which can cost more than on a wide face at this coverage. Only a metal atom that is added, bare or in a complex, may bond to spectators, and not if one of its ligands is their like. Any other bond to one counts as another species, and so as another step. Whether such a layer would form, or last at a process's temperature, isn't tested here. Each reactant and product is at its lowest found, in a cell of its own with the whole layer. But Rh(MeCp)(chd)* was sought by landing the free molecule, so a lower form may lie behind a barrier. A path may pass through such a form, and the values still count from the given one.", "the_layer_alone_in_rev-vdW-DF2": {"copies_by_their_bonds": {"C to 1 Rh (×5)": 3}}, "search": "The learned potential PET-MAD began 64 scans, tried tops in 160 further arrangements of the spectators, and refined the lowest. DFT tried 3 of its lowest paths, and a lower one may exist. Moves between sites, of the spectators too, are taken to be faster than the step.", "known_errors": ["Against 15 barriers of small molecules on Ru, Rh, Ir and NiAl, derived from measurements (three are those of functionals that match molecular beams, one of them RPBE), the mean absolute error was 0.41 eV (46% of the mean size) in rev-vdW-DF2, 0.50 (55%) in r²SCAN+rVV10, 0.35 (39%) in optB88-vdW and 0.16 (18%) in RPBE. On average rev-vdW-DF2 put the 7 from the gas 0.56 eV (77%) too low, the 5 splittings on the surface 0.29 eV (31%) too low and the 3 recombinations 0.28 eV (22%) too high. In rev-vdW-DF2, 29 differences between them of over 0.2 eV (0.87 on average) were 58% off, and 86% had the right sign. So rev-vdW-DF2 missed our pass mark (0.2 eV and 25%, with differences under 50% off and 85% right in sign). RPBE met it. Trends between faces are barely tested. No measured case had a halogen, a precursor or a large ligand, or was on Mo or a silicide.", "In all 26 whole reactions that were checked against tabulated enthalpies (of metal halides, carbonyls and RuO₄), all four methods put the way from the gaseous precursor to the film too far uphill, by a mean 1.6 to 1.9 eV a molecule (47% to 57% of the mean size). Their spread doesn't show this error, and how it's shared among the steps is unknown.", "That check is of clean faces. Among spectators only two values were checked, water's binding among O on Ru and CO's barrier to burning among O on Rh (with 0.44 of a layer, against the measured 0.5), and the mean absolute error was 0.18 eV (20% of the mean size) in rev-vdW-DF2, 0.33 (37%) in r²SCAN+rVV10, 0.18 (21%) in optB88-vdW and 0.27 (30%) in RPBE. These are too few for a pass.", "A lower arrangement may exist. A fragment that is no step's reactant has seldom had such a start.", "Of 161 random states and tops on covered faces, a search twice as long from another seed found one lower by over 0.1 eV for 29 (18%), by 1.12 eV at most, and only a higher one for 25. It found one for 1 of the 2 that had none.", "In 14 random cases with no spin in the narrower cells, VASP's r²SCAN+rVV10 gave the saddles' heights over their two ends within 0.008 eV of this program's on average (1.0% of their mean size), and 0.04 eV at worst."], "outcome": "The top is a saddle that was converged on DFT's forces, with a negative curvature along its mode. DFT relaxations from its two sides gave the structures before and after it. Those could stop at 0.05 eV/Å, so either may be a shelf and no true minimum. It's the highest point of a path of several stages, not all of which DFT followed.", "top_above_the_reactants_eV": {"covered": {"rev-vdW-DF2": 1.55, "r²SCAN+rVV10": 1.43, "optB88-vdW": 1.5, "RPBE": 2.25, "range": "0.82 eV, 49% of their mean size (0.12 eV without RPBE)"}, "clean": {"rev-vdW-DF2": 0.25, "r²SCAN+rVV10": 0.36, "optB88-vdW": 0.22, "RPBE": -0.08}}, "top_above_the_free_molecule_eV": {"covered": {"rev-vdW-DF2": -1.06, "r²SCAN+rVV10": -1.62, "optB88-vdW": -1.22, "RPBE": 2.69, "range": "4.31 eV, 262% of their mean size (0.56 eV without RPBE)", "signs": "differ, but only by RPBE's"}, "clean": {"rev-vdW-DF2": -3.06, "r²SCAN+rVV10": -3.59, "optB88-vdW": -3.01, "RPBE": -0.05}}, "rise_of_the_top_from_the_clean_face_eV": {"rev-vdW-DF2": 2.0, "r²SCAN+rVV10": 1.98, "optB88-vdW": 1.79, "RPBE": 2.73, "range": "0.94 eV, 44% of their mean size (0.21 eV without RPBE)", "signs": "agree"}, "entrance": "PET-MAD pressed the molecule through the layer onto the slab and lifted it off in several ways, and DFT relaxed only the highest point of the lowest one or two, with the height of its centre held and springs that keep its bonds from stretching far, which can raise it. A point whose layer then moved by over 0.8 Å is passed over, so the easiest way in may be lower. It lay 5.9 Å from the slab, and at -0.14 eV against the free molecule in rev-vdW-DF2. So no clear barrier over the gas was seen, but the potential may hide one further in.", "rates": {"about": "By transition-state theory, at kT/h over the highest in free energy of the top and the two sides, with no tunnelling, diffusion or count of equivalent paths. Where two fragments meet, a constant is per site, and is to be multiplied by both coverages. The adsorbate's atoms vibrate harmonically on a rigid slab, with imaginary modes and those under 50 cm⁻¹ raised to that, which understates the entropy of what is loosely bound. They leave out the layer's own vibrations and the entropy of its arrangements. The products apart have no energy here, so no rise to them is counted.", "°C": [200, 300, 400], "forward": {"rev-vdW-DF2_zero_point_change_to_the_top_eV": -0.09, "rev-vdW-DF2_prefactor_over_the_top_at_300_°C_per_s": "3.0e+12", "log10_rate_constant_per_s": {"rev-vdW-DF2": [-3.1, -0.3, 1.6], "r²SCAN+rVV10": [-1.9, 0.7, 2.5], "optB88-vdW": [-2.6, 0.1, 2.0], "RPBE": [-10.6, -6.5, -3.7], "range": [8.7, 7.2, 6.2], "range_without_RPBE": [1.2, 1.0, 0.9]}}, "from_the_gas": {"about": "Of an ideal gas that is trapped at every collision, and then either leaves or takes this step, on 15 sites a nm². It assumes a free way to where the path begins, which may be a ready hole in the layer, so the real chance may be orders of magnitude lower.", "collisions_per_site_and_s_at_10_Pa": [5000.0, 4500.0, 4200.0], "log10_chance_per_collision_if_the_way_in_is_free": {"rev-vdW-DF2": [0.0, 0.0, 0.0], "r²SCAN+rVV10": [0.0, 0.0, 0.0], "optB88-vdW": [0.0, 0.0, 0.0], "RPBE": [-34.4, -29.4, -25.9], "range": [34.4, 29.4, 25.9], "range_without_RPBE": [0.0, 0.0, 0.0]}}}, "in_rev-vdW-DF2": {"apart": {"Rh(MeCp)(chd)*": "Rh to 3 Rh; C to 1 Rh (×3)"}, "along_the_path": {"before": {"eV_against_the_top_on_the_structures_mesh": -1.32, "parting_Rh1–C15_Å": 2.12, "bonded": "Rh to 5 Rh; C to 1 Rh (×6)"}, "top": {"eV_against_the_top_on_the_structures_mesh": 0.0, "parting_Rh1–C15_Å": 3.35, "bonded": "Rh to 4 Rh; C to 1 Rh (×4); C to 2 Rh"}, "after": {"eV_against_the_top_on_the_structures_mesh": -0.28, "parting_Rh1–C15_Å": 4.2, "bonded": "Rh to 5 Rh; C to 1 Rh (×4); C to 2 Rh"}}, "at_the_top": {"bonds_to_the_slab_Å": {"Rh1–Rh(s)": [2.48, 2.53, 2.78, 2.8], "C9–Rh(s)": [2.16], "C11–Rh(s)": [2.37, 2.43], "C13–Rh(s)": [2.2], "C17–Rh(s)": [2.24], "C19–Rh(s)": [2.11]}, "own_bonds_Å": {"C2–C6": 1.5, "Rh1–C7": 2.21, "C6–C7": 1.42, "C7–C9": 1.49, "C9–C11": 1.45, "C6–C13": 1.45, "C11–C13": 1.45, "C15–C17": 1.48, "C17–C19": 1.48, "C19–C21": 1.51, "C21–C24": 1.53, "C15–C27": 1.35, "C24–C27": 1.5}, "bader_charge_e": -0.4, "bader_charges_e": {"Rh1": 0.09, "C2": 0.01, "C6": -0.02, "C7": -0.12, "C9": -0.1, "C11": -0.12, "C13": -0.11, "C15": -0.06, "C17": -0.11, "C19": -0.1, "C21": 0.05, "C24": 0.04, "C27": -0.06}, "work_function_eV": {"the_layer_alone": 4.05, "with_it": 3.76}, "wavenumbers_cm-1": "38i 74 76 93 121 125 135 144 166 170 181 182 222 232 246 271 303 330 360 396 507 531 556 564 575 606 650 684 721 727 750 766 770 839 848 877 891 912 922 931 949 952 956 983 1000 1010 1032 1037 1084 1112 1129 1157 1189 1204 1239 1260 1277 1282 1293 1313 1323 1350 1354 1398 1407 1413 1416 1443 1580 2809 2824 2880 2880 2907 2930 2932 2939 2987 2995 3036 3044 3048 3094 3166", "to_the_nearest_spectators_Å": ["H20–H(l) 1.92", "C15–H(l) 2.40", "Rh1–C(l) 3.35"], "structure_Å": "Rh1 0.00 0.00 0.79; C2 0.05 2.65 2.72; H3 0.20 3.41 3.51; H4 -0.66 1.90 3.09; H5 -0.44 3.15 1.86; C6 1.34 2.02 2.32; C7 1.56 0.62 2.23; H8 0.96 -0.09 2.82; C9 3.02 0.39 2.02; H10 3.51 -0.47 2.47; C11 3.64 1.70 1.98; H12 4.66 1.91 2.28; C13 2.59 2.71 2.09; H14 2.79 3.69 2.52; C15 1.42 -2.83 1.89; H16 2.38 -2.66 1.40; C17 0.37 -3.56 1.13; H18 0.70 -4.60 0.92; C19 -0.98 -3.55 1.76; H20 -1.28 -4.53 2.13; C21 -1.13 -2.52 2.85; H22 -2.11 -2.57 3.34; H23 -1.02 -1.50 2.41; C24 -0.02 -2.67 3.90; H25 -0.10 -3.65 4.42; H26 -0.12 -1.90 4.68; C27 1.30 -2.54 3.20; H28 2.16 -2.15 3.75; Rh(s) -0.46 -0.46 -1.60; Rh(s) 1.40 1.33 -0.83; Rh(s) 1.92 -1.28 -0.77; Rh(s) -2.55 -0.89 0.06; Rh(s) 3.76 0.40 0.00; Rh(s) 3.21 3.06 0.01; Rh(s) 0.09 -3.11 -1.04; Rh(s) -2.19 -3.55 0.03; H(l) -0.47 -6.23 2.52; H(l) 3.34 -4.25 2.17; C(l) -3.10 -0.07 2.04"}}, "notes": ["On the clean face, the reactants are still whole on both sides of the saddle, so it only changes how they're bound.", "The two faces' tops are bound in unlike ways, so their difference includes a change of path.", "Where a top lies below the reactants or the products, the barrier is only the rise to the higher of those.", "In RPBE the reactant lies above the free molecule at this structure, so barriers and rates from that state mean little there."], "doubts": ["Some of these results are doubtful; see the notes after them."], "notes_on_the_results": {"doubts": ["In rev-vdW-DF2 1 of 5 starts of Rh(MeCp)(chd)* didn't stay as they were. The lowest of those became Rh(chd)* + (MeCp)*, 0.47 eV below the given state, which may be short-lived.", "Rh(MeCp)(chd)* on the clean face has a ring that lies on the slab, and holds its Rh by only one carbon, so it's well on the way to splitting."]}, "run_times": ["a search for a fragment's layers with the learned potential PET-MAD (250 atoms): 10,582 s on 16 vCPUs (AMD EPYC).", "anneals by molecular dynamics, and relaxations with a learned potential, and not DFT (159 atoms): 96 s on one shared H100.", "relaxations with a learned potential, and not DFT (159 atoms): 2 s on one shared H100.", "rev-vdW-DF2 relaxation of a slab in our DFT code, 4 runs (159 atoms): 344 to 1,196 s each on 16 vCPUs (AMD EPYC).", "rev-vdW-DF2 single point on a slab in our DFT code, with a search for lower electronic states, 3 runs (159 to 187 atoms): 89 to 812 s each on 16 vCPUs (AMD EPYC).", "a search for a fragment's poses with the learned potential PET-MAD (148 atoms): 2,821 s on 16 vCPUs (AMD EPYC).", "a search for a step's saddles with the learned potential PET-MAD, 2 runs (148 to 187 atoms): 3,860 to 11,581 s each on 16 vCPUs (AMD EPYC, Intel Xeon).", "a search for a fragment's poses among spectators with the learned potential PET-MAD (187 atoms): 3,893 s on 16 vCPUs (Intel Xeon).", "rev-vdW-DF2 search for a saddle and its ends in our DFT code, with the learned potential PET-MAD choosing the steps (187 atoms): 5,362 s on 16 vCPUs (AMD EPYC).", "r²SCAN+rVV10 single point on a slab in our DFT code, with a search for lower electronic states, 2 runs (159 to 187 atoms): 297 to 528 s each on 16 vCPUs (AMD EPYC, Intel Xeon).", "optB88-vdW single point on a slab in our DFT code, with a search for lower electronic states, 2 runs (159 to 187 atoms): 104 to 394 s each on 16 vCPUs (AMD EPYC, Intel Xeon).", "RPBE single point on a slab in our DFT code, with a search for lower electronic states, 2 runs (159 to 187 atoms): 105 to 149 s each on 16 vCPUs (AMD EPYC, Intel Xeon).", "rev-vdW-DF2 force constants of an adsorbate by finite differences in our DFT code, 5 runs (187 atoms): 1,750 to 3,467 s each on 16 vCPUs (AMD EPYC, Intel Xeon)."]}